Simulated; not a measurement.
{"formula": "RbPbP", "space_group": "P3m1", "property": "band gap", "method": {"name": "HSE06, without phonons or spin–orbit coupling, but for the values that name the coupling", "program": "dft", "known_error": "In our tests on 27 semiconductors to which it gave under 1 eV, HSE06 missed the measured gap by 0.2 eV on average."}, "notes": ["HSE06's band edges were sought on its k-mesh, at points where the ground state's bands lie at or near their edges, and where its own levels pointed to a narrower gap. So a place that symmetry doesn't fix is usually taken from those bands, and is only rough.", "The change that spin–orbit coupling makes to the gap is from HSE06 made self-consistent with it.", "In our tests on 16 gaps under 4 eV, HSE06 with the coupling was 0.2 eV narrower than measured on average, and it can be 1 eV narrower in an ionic crystal.", "Coordinates of k are in the reciprocal axes of the conventional cell."], "structure": {"cell": {"a": 4.173, "c": 6.526}, "sites": [["Rb", "1a", 0, 0, 0], ["Pb", "1b", "1/3", "2/3", 0.4598], ["P", "1c", "2/3", "1/3", 0.6599]], "relaxed_in": "r²SCAN+rVV10", "starting_structure": "a calculated one from the Alexandria database"}, "values": {"band_gap_eV": 0.89, "gap_type": "indirect", "valence_top_at": "near k = (0.06, 0.04, 0.49)", "conduction_bottom_at": "A", "least_direct_gap_eV": 0.99, "least_direct_gap_at": "A", "band_gap_with_spin_orbit_eV": 0.75, "least_direct_gap_with_spin_orbit_eV": 0.8}, "ground_state": {"method": "r²SCAN+rVV10", "program": "dft", "energy_above_hull_meV_per_atom": 34, "band_gap_eV": 0.71, "band_gap_with_spin_orbit_eV": 0.58, "magnetic_order": "none"}, "notes_on_the_results": {"notes": ["At their nearest, the two edges' k-points lie 0.15 Å⁻¹ apart.", "The coupling changes the ground state's gap by at most a third, and on average narrows its direct gaps by under a third of the least one, so the bands are taken not to be inverted by it."]}, "run_times": {"this_property": ["HSE06 single point with band energies (3 atoms, 196 k-points, bands at 3 k-points): 8 s on 16 vCPUs (AMD EPYC).", "HSE06+SOC single point with band energies (3 atoms, 196 k-points, bands at 3 k-points): 52 s on 16 vCPUs (AMD EPYC).", "Together these used 16 vCPU-minutes."]}}